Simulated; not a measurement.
{"film": "amorphous In–Zn oxide (In:Zn = 5:1)", "defect": "none", "method": "Plane-wave PAW DFT in VASP 6.6.1, with the potentials In_d, Ga_d_GW, Zn, O and H, at 450 eV, in a periodic amorphous cell of about 72 metal atoms, made self-consistent at the one k-point (¼, ¼, ¼). Each run begins with a rough one in PBEsol, which in a charged cell gives a BRMIX warning, as it starts from neutral atoms. Every run is a single point at a structure that r²SCAN relaxed in our DFT code, in a cell that a learned potential had quenched. r²SCAN and LAK are meta-GGAs, and HSE06 is a screened hybrid. A quadrupole coupling, as NMR sees it, is C_Q = eQV_zz/h, where V_zz is the largest principal value in size of the electric field gradient at the nucleus, with the atoms at rest and no spin. η is that tensor's asymmetry, from 0 to 1, and near 1 the sign of C_Q means little. Q is 2.85783 for ²H, −25.58 for ¹⁷O, 772 for ¹¹⁵In, 107 for ⁷¹Ga and 122 for ⁶⁷Zn, in mb (Pyykkö, Mol. Phys. 116, 1328, 2018), the last good to 8%. The cores are frozen, so their polarisation is left out. Semicore r²SCAN frees the s and p shells under the metals' d shells, with their _sv_GW potentials at 520 eV. In, Ga and Zn count as bonded to O within 2.65, 2.35 and 2.5 Å, and to H within 2.45, 2.2 and 2.25, and H to O within 1.3.", "film's_making": "The film is modelled by 7 cubic, periodic and stoichiometric cells of 174 atoms, with no surface and no hydrogen of their own. A learned potential cooled each from a melt, at 30 K/ps from 1,900 to 700 K, at no pressure. Most compositions were cooled more slowly, but those like this one then tend to crystallise. 1 more of this film's cells was dropped for beginning to crystallise. r²SCAN relaxed the cells to zero pressure, though a cube keeps a shear stress of about 1 GPa, and aged them: it put a vacancy (neutral, and +2) or a proton at each O, or a hydride beside each metal atom, relaxed, undid that and relaxed again, and kept any form that was over 0.04 eV lower with no O–O or metal–metal bond. A wider search can still find lower ones. A sputtered or ALD film isn't made so, and its structure may differ.", "known_errors": "Against PySCF's r²SCAN with all electrons in 11 small molecules, the gradients at In, Ga and Zn were on average 10 to 12% too small with the usual potentials, and 2 to 4% with semicore ones, which free the next s and p shells. With either they were about 4% too small at O, and 3% too large at H. In four cells of amorphous InGaZnO₄, semicore potentials raised In's by 10%, Ga's by 9% and Zn's by 4%. No value here is corrected for that. In five defects' cells with the usual potentials, a cutoff of 600 eV or four k-points moved an element's in r²SCAN by under 1% on average. No larger cell was tried, and no second code has repeated a film.", "lab_check": "Against seven measured couplings of Zn, Ga and O in crystalline oxides and hydroxides, r²SCAN's median miss was 20%, which misses our bar of 15%, LAK's 20% and HSE06's 18%. r²SCAN's were 20 to 26% too small at three Ga, 43% at the one Zn, and up to 17% too large at three O. With semicore potentials, which we tried afterwards, its median miss was 18%. We found none at In or H, or in a film.", "series": "Quadrupole couplings: perfect cells of amorphous In–Zn oxide (In:Zn = 5:1)", "cell": {"name": "cell 7", "atoms": "In60 Zn12 O102", "side_Å": 13.26, "film's_density_g/cm³": 6.63}, "¹¹⁵In": {"columns": "the atom (and its neighbours), its shortest and longest bonds in Å, C_Q in MHz in r²SCAN, LAK, HSE06 and semicore r²SCAN, and η in r²SCAN", "rows": ["0 (5 O) 2.11 2.21 -129 -126 -137 -135 0.77", "1 (6 O) 2.13 2.43 178 175 187 208 0.73", "2 (6 O) 2.13 2.46 187 187 197 204 0.51", "3 (5 O) 2.07 2.33 163 161 173 163 0.36", "4 (6 O) 2.08 2.58 -252 -252 -266 -262 0.77", "5 (5 O) 2.11 2.22 113 111 120 131 0.85", "6 (5 O) 2.07 2.22 302 298 318 322 0.70", "7 (5 O) 2.04 2.31 -266 -263 -280 -289 0.62", "8 (6 O) 2.12 2.28 -147 -145 -155 -160 0.14", "9 (6 O) 2.16 2.32 -134 -131 -142 -150 0.34", "10 (6 O) 2.13 2.30 154 153 163 169 0.58", "11 (6 O) 2.04 2.49 -292 -290 -306 -302 0.83", "12 (6 O) 2.04 2.41 -290 -288 -306 -294 0.37", "13 (6 O) 2.12 2.23 157 156 166 183 0.83", "14 (6 O) 2.14 2.29 152 150 161 175 0.81", "15 (6 O) 2.06 2.50 283 281 294 297 0.68", "16 (6 O) 2.16 2.24 -131 -129 -139 -152 0.58", "17 (5 O) 2.07 2.28 -266 -264 -281 -276 0.65", "18 (6 O) 2.11 2.38 -218 -216 -231 -233 0.24", "19 (6 O) 2.09 2.62 -295 -292 -311 -306 0.71", "20 (5 O) 2.09 2.17 211 210 221 234 0.83", "21 (5 O) 2.11 2.17 189 187 199 213 0.74", "22 (5 O) 2.10 2.30 181 179 193 209 0.48", "23 (5 O) 2.05 2.22 -211 -208 -225 -236 0.80", "24 (5 O) 2.05 2.21 132 130 139 -142 0.96", "25 (5 O) 2.02 2.22 252 250 263 270 0.67", "26 (5 O) 2.07 2.30 -271 -268 -287 -287 0.43", "27 (5 O) 2.05 2.19 164 162 174 180 0.97", "28 (5 O) 2.05 2.42 -230 -230 -244 -254 0.57", "29 (5 O) 2.05 2.38 -207 -206 -219 -224 0.78", "30 (6 O) 2.10 2.47 160 160 168 168 0.17", "31 (6 O) 2.10 2.33 -165 -164 -175 -184 0.38", "32 (5 O) 2.04 2.29 218 215 231 240 0.50", "33 (5 O) 2.10 2.14 280 279 296 324 0.16", "34 (5 O) 2.05 2.47 258 255 269 287 0.38", "35 (5 O) 2.06 2.20 -69 -68 -74 -84 0.97", "36 (5 O) 2.06 2.23 182 179 190 200 0.19", "37 (6 O) 2.11 2.44 -175 -174 -184 -199 0.88", "38 (6 O) 2.11 2.24 116 114 122 132 0.76", "39 (5 O) 2.04 2.41 153 151 162 171 0.89", "40 (6 O) 2.12 2.26 -125 -125 -134 -132 0.88", "41 (5 O) 2.02 2.21 -135 -134 -143 -139 0.46", "42 (6 O) 2.09 2.35 -166 -164 -176 -182 0.37", "43 (5 O) 2.05 2.50 194 193 205 206 0.71", "44 (5 O) 2.06 2.25 -248 -247 -260 -262 0.89", "45 (6 O) 2.14 2.26 99 98 104 112 0.52", "46 (5 O) 2.07 2.22 369 366 386 406 0.38", "47 (6 O) 2.10 2.44 -235 -232 -248 -256 0.86", "48 (5 O) 2.08 2.22 -193 -192 -206 -212 0.19", "49 (5 O) 2.09 2.24 -153 -153 -159 -163 0.66", "50 (5 O) 2.02 2.31 -173 -172 -181 -178 0.33", "51 (6 O) 2.08 2.26 -160 -160 -168 -176 0.39", "52 (4 O) 2.03 2.12 307 303 325 347 0.41", "53 (6 O) 2.12 2.40 221 218 232 246 0.91", "54 (6 O) 2.11 2.27 122 122 128 136 0.33", "55 (5 O) 2.07 2.21 199 196 210 224 0.65", "56 (6 O) 2.05 2.33 162 163 171 -173 0.99", "57 (6 O) 2.03 2.33 222 220 233 229 0.97", "58 (4 O) 2.03 2.15 -243 -241 -257 -260 0.81", "59 (6 O) 2.04 2.44 -367 -365 -390 -392 0.61"], "mean_size_of_C_Q_MHz": {"all": {"r²SCAN": 200, "LAK": 199, "HSE06": 211, "semicore r²SCAN": 218}, "the 30 with 5 O": {"r²SCAN": 204, "LAK": 202, "HSE06": 215, "semicore r²SCAN": 222}, "the 28 with 6 O": {"r²SCAN": 192, "LAK": 190, "HSE06": 202, "semicore r²SCAN": 208}}}, "⁶⁷Zn": {"columns": "the atom (and its neighbours), its shortest and longest bonds in Å, C_Q in MHz in r²SCAN, LAK, HSE06 and semicore r²SCAN, and η in r²SCAN", "rows": ["60 (4 O) 1.92 2.02 -14.9 -15.1 -15.5 -14.9 0.79", "61 (5 O) 2.00 2.32 24.5 25.2 24.8 25.7 0.53", "62 (5 O) 1.98 2.49 -16.7 -17.2 -17.3 -17.4 0.30", "63 (5 O) 1.92 2.14 -22.4 -22.8 -22.9 -22.2 0.95", "64 (4 O) 1.90 2.19 29.1 29.7 29.7 29.6 0.41", "65 (5 O) 1.97 2.24 -17.6 -18.0 -18.2 -17.7 0.61", "66 (4 O) 1.93 2.08 -20.0 -20.4 -21.1 -20.0 0.51", "67 (4 O) 1.89 2.09 24.8 25.4 25.1 26.7 0.61", "68 (4 O) 1.93 1.98 11.8 12.1 12.1 12.3 0.50", "69 (4 O) 1.93 2.05 23.2 23.6 -23.8 24.4 0.95", "70 (4 O) 1.92 2.08 28.6 29.1 -29.0 30.5 0.95", "71 (4 O) 1.95 2.05 20.9 21.3 21.3 22.0 0.18"], "mean_size_of_C_Q_MHz": {"all": {"r²SCAN": 21.2, "LAK": 21.7, "HSE06": 21.7, "semicore r²SCAN": 22.0}, "the 8 with 4 O": {"r²SCAN": 21.7, "LAK": 22.1, "HSE06": 22.2, "semicore r²SCAN": 22.6}, "the 4 with 5 O": {"r²SCAN": 20.3, "LAK": 20.8, "HSE06": 20.8, "semicore r²SCAN": 20.8}}}, "¹⁷O": {"columns": "the atom (and its neighbours), its shortest and longest bonds in Å, C_Q in MHz in r²SCAN, LAK, HSE06 and semicore r²SCAN, and η in r²SCAN", "rows": ["72 (In3) 2.07 2.20 3.28 3.07 3.43 3.28 0.95", "73 (In3) 2.06 2.12 5.31 4.82 5.61 5.30 0.32", "74 (In3) 2.06 2.15 5.26 4.94 5.55 5.25 0.47", "75 (In4) 2.07 2.46 3.37 3.10 3.59 3.36 0.28", "76 (In2Zn2) 1.93 2.49 -2.90 -2.76 -3.02 -2.88 0.64", "77 (In3Zn) 1.92 2.44 2.87 2.68 2.97 2.84 0.52", "78 (In2Zn) 1.90 2.10 5.82 5.40 6.09 5.80 0.18", "79 (In3Zn) 2.05 2.23 -1.78 -1.63 -1.88 -1.75 0.81", "80 (In3Zn) 2.05 2.33 1.78 1.64 1.85 1.78 0.63", "81 (In3Zn) 2.12 2.32 3.67 3.38 3.91 3.66 0.33", "82 (In3) 2.05 2.21 3.31 3.06 3.50 3.30 0.69", "83 (In4) 2.12 2.38 -1.26 -1.21 -1.35 -1.26 0.27", "84 (In4) 2.14 2.35 3.54 3.37 3.67 3.52 0.32", "85 (In3) 2.06 2.22 4.39 4.10 4.66 4.38 0.70", "86 (In4) 2.10 2.41 3.18 2.95 3.35 3.15 0.92", "87 (In3Zn) 2.05 2.15 2.92 2.80 3.08 2.92 0.62", "88 (In2Zn) 1.96 2.12 2.76 2.55 2.92 2.76 0.73", "89 (In4) 2.08 2.29 1.97 1.86 2.06 1.96 0.53", "90 (In4) 2.12 2.40 2.66 2.48 2.82 2.63 0.36", "91 (In3Zn) 2.03 2.24 2.79 2.59 2.97 2.78 0.76", "92 (In4) 2.13 2.23 2.23 2.21 2.24 2.21 0.92", "93 (In3Zn) 2.05 2.30 -3.76 -3.57 -3.98 -3.73 0.72", "94 (In3Zn) 2.07 2.25 1.55 1.49 1.60 1.54 0.86", "95 (In3Zn) 2.02 2.21 1.89 1.78 2.05 1.90 0.56", "96 (In3) 2.06 2.13 4.88 4.42 5.22 4.87 0.62", "97 (In3) 2.08 2.20 3.35 3.02 3.60 3.34 0.70", "98 (In4) 2.12 2.38 -2.58 -2.38 -2.75 -2.56 0.88", "99 (In3Zn) 1.97 2.22 -1.64 -1.50 -1.76 -1.63 0.33", "100 (In3Zn) 1.93 2.31 1.29 1.26 1.32 1.28 0.86", "101 (In3) 2.10 2.15 2.73 2.56 2.87 2.74 0.65", "102 (In2Zn2) 1.93 2.26 -1.64 -1.53 -1.69 -1.63 0.33", "103 (InZn2) 1.92 2.08 4.22 3.91 4.43 4.22 0.94", "104 (In3Zn) 2.00 2.22 1.48 1.40 1.54 1.46 0.48", "105 (In4) 2.15 2.33 -1.99 -1.87 -2.13 -1.98 0.57", "106 (In2Zn) 1.89 2.15 5.46 5.11 5.69 5.45 0.40", "107 (In2Zn2) 1.99 2.30 3.84 3.61 4.02 3.83 0.76", "108 (In4) 2.04 2.33 2.81 2.65 2.92 2.79 0.63", "109 (In3Zn) 2.04 2.49 3.18 2.94 3.42 3.17 0.26", "110 (In3) 2.05 2.10 4.58 4.30 4.73 4.57 0.12", "111 (In4) 2.12 2.35 1.99 1.86 2.13 1.99 0.78", "112 (In3) 2.07 2.12 5.81 5.39 6.12 5.80 0.29", "113 (In3Zn) 2.08 2.32 1.82 1.61 1.94 1.81 0.85", "114 (In4) 2.19 2.25 1.80 1.73 1.82 1.80 0.77", "115 (In3Zn) 1.98 2.25 1.81 1.60 1.84 1.78 0.35", "116 (In3) 2.02 2.12 4.64 4.11 4.99 4.63 0.39", "117 (In4) 2.08 2.21 -1.54 -1.42 -1.65 -1.54 0.19", "118 (In4) 2.08 2.58 4.49 4.23 4.71 4.48 0.46", "119 (In3Zn) 1.94 2.27 -2.95 -2.83 -3.11 -2.92 0.40", "120 (In3) 2.09 2.19 -2.69 -2.51 -2.80 -2.67 0.87", "121 (In4) 2.05 2.47 -3.29 -3.04 -3.50 -3.27 0.75", "122 (In4) 2.22 2.62 -1.65 1.52 -1.82 -1.65 0.99", "123 (In4) 2.10 2.27 1.95 1.81 2.06 1.93 0.37", "124 (In3Zn) 2.05 2.35 1.92 1.84 1.99 1.91 0.69", "125 (In3) 2.13 2.15 2.64 2.52 2.75 2.64 0.97", "126 (In3Zn) 2.00 2.42 -3.49 -3.31 -3.71 -3.47 0.83", "127 (In4) 2.07 2.22 2.46 2.34 -2.59 2.44 0.98", "128 (In3Zn) 2.10 2.18 -2.32 -2.09 -2.55 -2.31 0.86", "129 (In4) 2.09 2.24 3.24 3.01 3.43 3.24 0.81", "130 (In4) 2.10 2.26 2.60 2.48 2.71 2.59 0.47", "131 (In4) 2.11 2.25 2.08 2.00 2.17 2.07 0.67", "132 (In2Zn2) 2.00 2.50 2.65 2.52 2.75 2.63 0.54", "133 (In4) 2.08 2.26 -2.24 -2.08 -2.35 -2.22 0.09", "134 (In4) 2.13 2.37 1.96 1.82 2.11 1.95 0.14", "135 (In4) 2.07 2.24 -2.18 2.10 -2.31 -2.18 0.97", "136 (In3) 2.02 2.04 5.75 5.27 6.06 5.73 0.14", "137 (In3) 2.03 2.09 5.21 4.77 5.51 5.21 0.39", "138 (In4) 2.10 2.24 -2.03 -1.97 -2.09 -2.03 0.59", "139 (In3Zn) 2.01 2.22 -1.96 -1.78 -2.12 -1.97 0.17", "140 (In4) 2.07 2.33 -3.50 -3.30 -3.65 -3.47 0.72", "141 (In3) 2.05 2.11 5.56 5.08 5.90 5.55 0.28", "142 (In4) 2.15 2.22 1.21 -1.13 1.38 1.19 0.95", "143 (In4) 2.05 2.47 -3.33 -3.10 -3.51 -3.30 0.53", "144 (In2Zn2) 1.98 2.40 2.27 2.12 2.42 2.27 0.93", "145 (In3) 2.07 2.14 3.78 3.45 4.04 3.76 0.62", "146 (In4) 2.12 2.30 -2.29 -2.15 -2.41 -2.26 0.60", "147 (In2Zn2) 2.02 2.16 4.34 4.10 4.53 4.32 0.56", "148 (In3) 2.03 2.16 5.17 4.71 5.50 5.17 0.33", "149 (In2Zn2) 1.93 2.16 1.07 0.95 1.20 1.07 0.41", "150 (In2Zn2) 1.94 2.24 -1.80 -1.72 -1.91 -1.80 0.75", "151 (In4) 2.14 2.43 -2.69 -2.50 -2.83 -2.68 0.76", "152 (InZn2) 1.92 2.04 -2.84 -2.60 -3.07 -2.83 0.50", "153 (In4) 2.21 2.23 -1.30 1.21 1.43 -1.31 0.99", "154 (In3Zn) 2.10 2.28 1.40 1.35 1.43 1.37 0.76", "155 (In3Zn) 2.04 2.28 -3.36 -3.14 -3.56 -3.34 0.91", "156 (In2Zn) 1.93 2.10 4.56 4.27 4.75 4.55 0.64", "157 (In3Zn) 2.02 2.44 -2.87 -2.79 2.88 -2.84 0.96", "158 (In2Zn) 1.95 2.15 -3.31 -3.19 -3.43 -3.29 0.62", "159 (In3Zn) 2.01 2.50 2.83 2.66 2.98 2.81 0.75", "160 (In4) 2.13 2.44 2.14 2.01 2.27 2.13 0.59", "161 (In4) 2.12 2.31 2.86 2.62 3.06 2.84 0.44", "162 (In4) 2.21 2.29 2.54 2.34 2.72 2.53 0.36", "163 (In2Zn) 1.93 2.11 5.62 5.33 5.85 5.60 0.21", "164 (In3) 2.02 2.16 5.11 4.69 5.42 5.11 0.28", "165 (In4) 2.14 2.31 1.97 1.91 2.00 1.94 0.48", "166 (In4) 2.14 2.29 -1.08 -1.07 -1.11 -1.07 0.72", "167 (In3Zn) 2.05 2.23 -2.16 -2.10 -2.26 -2.15 0.62", "168 (In3Zn) 2.06 2.30 -1.62 -1.47 -1.73 -1.62 0.89", "169 (In4) 2.15 2.20 1.98 1.92 2.05 1.97 0.94", "170 (In4) 2.10 2.25 0.81 0.74 0.82 0.80 0.33", "171 (In3) 2.09 2.21 -2.18 -2.05 -2.24 -2.17 0.86", "172 (In3) 2.03 2.12 4.77 4.31 5.09 4.77 0.55", "173 (In3) 2.09 2.19 3.73 3.58 3.86 3.70 0.36"], "mean_size_of_C_Q_MHz": {"all": {"r²SCAN": 2.93, "LAK": 2.74, "HSE06": 3.09, "semicore r²SCAN": 2.92}, "the 30 with 3 metals": {"r²SCAN": 4.29, "LAK": 3.97, "HSE06": 4.52, "semicore r²SCAN": 4.28}, "the 72 with 4 metals": {"r²SCAN": 2.37, "LAK": 2.22, "HSE06": 2.49, "semicore r²SCAN": 2.35}}}, "run_times": ["r²SCAN ground state, with core levels and field gradients, in VASP (174 atoms): 468 s on 16 vCPUs (Intel Xeon).", "LAK ground state, with core levels and field gradients, in VASP (174 atoms): 788 s on 16 vCPUs (Intel Xeon).", "HSE06 ground state, with core levels and field gradients, in VASP (174 atoms): 3,149 s on 16 vCPUs (AMD EPYC).", "semicore r²SCAN ground state, with core levels and field gradients, in VASP (174 atoms): 1,777 s on 16 vCPUs (AMD EPYC)."]}